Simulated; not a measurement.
{"material": "amorphous Ge₂₁Si₁₉Te₆₀", "family": "selector and phase-change alloys", "design": {"base": "Te", "second": "Si", "second_percent": 19, "third": "Ge", "third_percent": 21, "fourth": null, "fourth_percent": 0}, "nominal_atomic_percent": {"Ge": 21.0, "Si": 19.0, "Te": 60.0}, "method": "One cell of this glass, which learned potentials quenched from the melt and DFT then relaxed. One cell's values scatter about the glass's. The melts were cooled under a load, which was chosen to bring six trial glasses near their measured densities. So fast a quench leaves more disorder than a real glass has, and the composition may really crystallise or unmix. VASP then calculated the cells in r²SCAN+rVV10 at one k-point, without spin. A cell counts as relaxed if no force is over 0.15 eV/Å. A learned potential proposes how the ions follow a strain or a field, and directions in which it slides are pinned. That can leave one cell's modulus a fifth too high. The moduli are Voigt's averages, an upper bound. Neighbours are counted within 0.4 Å of the sum of their covalent radii but not across four-membered rings, and their means are over the atoms. The mean bond length averages each kind of bond's median. The formation energy is from the elements' crystals and molecules, whose runs had their own cutoff and k-meshes, with no correction. The electrons' responses are plain r²SCAN's. The spectrum is of independent electrons on a finer mesh, with the empty bands raised by HSE06's shift. Tauc's line is fitted where α is 100,000 to 400,000 per cm. The index is at 1550 nm, from that spectrum alone. The index leaves out the defects' absorption, below the Tauc gap or under 0.25 eV in r²SCAN. A nearly gapless cell's index can be a fifth from the others'.", "check_against_measurements": {"summary": "Against measurements on chalcogenide films and glasses, this method's mean error, and its root-mean-square error in a change, were: density 3% low and 4% (32 cases, and 1 with no value); Young's modulus 14% low and 20% (32 cases); index 7% high and 11% (18 cases); dielectric constant κ 4% high and 24% (8 cases, and 2 with no value); Tauc gap 22% low and 29% (27 cases). Over amorphous materials of all sorts, they were 1% high and 2% for 50 bond lengths, and 1% high and 13% for 53 coordination numbers. Between like materials the Tauc gap did no better than predicting no change. There were too few cases to judge dielectric constant κ. No formation energy or thermal conductivity was compared.", "properties": {"density": {"bar": "met", "least_change_taken_as_resolved": "10%"}, "Young's modulus": {"bar": "missed, with an error in a change of 20%, against a bar of 13% and 44% for predicting no change", "least_change_taken_as_resolved": "22%"}, "refractive index": {"bar": "missed, with an error in a change of 11%, against a bar of 3.5% and 22% for predicting no change", "least_change_taken_as_resolved": "13%"}, "mean bond length": {"bar": "missed, with an error in a change of 2.7% among films, against a bar of 2% and 22% for predicting no change", "least_change_taken_as_resolved": "4%"}, "mean coordination number": {"bar": "missed, with an error in a change of 13% (15% among films), against a bar of 10% and 69% for predicting no change", "least_change_taken_as_resolved": "17%"}}, "failed": {"Tauc gap, between like materials": "an error in a change of 29%, against a bar of 9% and 24% for predicting no change"}}, "atoms_in_the_cell": {"Ge": 21, "Si": 19, "Te": 60}, "density_g_per_cm3": 4.884, "youngs_modulus_gpa": 24.972, "mean_coordination": 2.8, "mean_bond_length_angstrom": 2.596, "formation_energy_ev_per_atom": 0.036, "static_dielectric_constant": 19.033, "refractive_index": 3.869, "tauc_gap_ev": 0.757, "bulk_modulus_gpa": 18.198, "shear_modulus_gpa": 9.821, "electronic_dielectric_constant": 11.917, "hse06_gap_between_levels_at_gamma_ev": 0.782, "failures": [], "structure_from_the_learned_potential": {"cubic_cell_side_angstrom": 14.843, "positions_angstrom": {"Ge": [[0.6, 11.362, 4.915], [0.599, 5.979, 3.876], [2.588, 4.782, 14.209], [7.747, 4.471, 4.715], [11.643, 5.387, 4.466], [4.563, 7.793, 7.591], [4.605, 2.46, 7.379], [13.026, 14.811, 4.733], [12.147, 12.175, 7.43], [11.134, 1.397, 5.709], [11.606, 7.849, 14.614], [0.353, 13.161, 12.243], [0.777, 9.803, 11.157], [1.922, 10.121, 6.967], [10.519, 14.111, 11.327], [5.982, 8.717, 14.611], [12.121, 10.678, 10.445], [11.964, 8.263, 11.323], [10.429, 3.035, 12.027], [3.612, 4.316, 10.411], [11.835, 14.501, 13.573]], "Si": [[4.823, 5.938, 2.345], [2.908, 1.718, 12.323], [11.297, 4.814, 6.851], [9.199, 5.862, 9.9], [7.519, 14.155, 1.205], [2.502, 5.718, 5.428], [3.785, 14.38, 12.623], [7.453, 12.507, 12.927], [14.073, 0.405, 2.561], [8.228, 10.564, 6.84], [1.451, 13.679, 5.056], [6.573, 12.856, 4.439], [8.879, 6.706, 1.969], [11.504, 6.199, 10.166], [7.621, 0.096, 4.874], [3.638, 7.94, 11.675], [6.148, 14.526, 12.805], [14.203, 8.774, 2.45], [5.083, 12.134, 6.06]], "Te": [[8.885, 12.083, 10.887], [10.148, 3.181, 3.933], [8.332, 11.041, 4.38], [5.479, 10.961, 13.308], [3.422, 13.939, 6.643], [7.87, 8.034, 9.909], [2.264, 3.364, 6.277], [12.616, 4.139, 11.124], [7.094, 4.888, 1.725], [1.74, 0.18, 2.92], [14.184, 3.702, 4.363], [6.042, 2.102, 4.822], [13.862, 10.356, 8.373], [1.332, 12.312, 9.983], [10.814, 5.589, 0.789], [6.265, 0.589, 10.463], [13.76, 11.056, 12.777], [5.46, 13.064, 2.197], [2.125, 13.243, 14.149], [4.252, 9.435, 9.737], [9.197, 0.009, 2.896], [5.39, 4.897, 8.641], [12.733, 12.142, 4.726], [0.407, 6.701, 1.377], [6.679, 12.155, 8.041], [3.326, 4.005, 1.889], [12.547, 6.675, 7.965], [2.2, 2.19, 9.915], [9.354, 7.15, 4.366], [5.695, 6.882, 12.777], [12.583, 14.017, 9.665], [13.89, 7.906, 4.8], [6.824, 1.283, 14.626], [9.246, 14.768, 6.799], [7.561, 8.106, 7.152], [13.424, 2.762, 1.838], [1.016, 10.707, 2.414], [13.872, 0.602, 11.937], [12.328, 2.636, 7.657], [13.138, 13.515, 1.033], [9.283, 1.389, 10.357], [4.062, 13.354, 10.35], [1.235, 2.369, 14.062], [2.388, 9.364, 13.292], [8.868, 4.501, 7.749], [10.559, 10.079, 7.63], [10.882, 2.002, 14.377], [4.966, 6.159, 4.875], [1.943, 6.178, 11.024], [4.675, 3.527, 12.735], [1.776, 7.327, 7.288], [14.79, 0.154, 6.612], [11.991, 9.652, 1.6], [4.154, 8.247, 1.567], [8.54, 4.837, 12.098], [9.11, 12.64, 14.803], [13.693, 7.399, 13.163], [8.198, 8.98, 1.114], [9.952, 8.827, 12.902], [4.186, 9.887, 5.414]]}}, "structure_relaxed_by_dft": {"cubic_cell_side_angstrom": 14.892, "positions_angstrom": {"Ge": [[0.536, 11.365, 4.948], [0.645, 5.946, 3.842], [2.658, 4.851, 14.176], [7.832, 4.445, 4.718], [11.661, 5.361, 4.405], [4.54, 7.875, 7.551], [4.664, 2.492, 7.429], [12.966, 14.786, 4.695], [12.256, 12.217, 7.478], [11.075, 1.338, 5.707], [11.629, 7.906, 14.63], [0.449, 13.186, 12.414], [0.741, 9.823, 11.239], [1.801, 10.171, 7.036], [10.787, 14.049, 11.535], [6.066, 8.78, 14.589], [12.19, 10.721, 10.398], [11.902, 8.344, 11.28], [10.588, 3.118, 12.075], [3.615, 4.308, 10.39], [12.046, 14.872, 13.66]], "Si": [[4.889, 6.011, 2.365], [2.937, 1.707, 12.355], [11.289, 4.793, 6.803], [9.211, 5.87, 9.892], [7.472, 14.159, 1.237], [2.535, 5.755, 5.439], [3.839, 14.433, 12.626], [7.495, 12.605, 12.893], [14.051, 0.431, 2.536], [8.202, 10.633, 6.927], [1.383, 13.676, 5.053], [6.521, 12.896, 4.52], [8.971, 6.762, 2.009], [11.509, 6.269, 10.126], [7.608, 0.065, 4.931], [3.63, 7.931, 11.723], [6.174, 14.618, 12.822], [14.262, 8.759, 2.429], [5.022, 12.195, 6.137]], "Te": [[9.103, 12.107, 10.961], [10.179, 3.127, 3.875], [8.151, 10.976, 4.438], [5.563, 10.985, 13.174], [3.337, 13.991, 6.663], [7.786, 7.994, 9.968], [2.334, 3.391, 6.302], [12.705, 4.244, 11.055], [7.168, 4.957, 1.756], [1.648, 0.139, 2.904], [14.273, 3.668, 4.422], [6.091, 2.124, 4.853], [13.858, 10.209, 8.331], [1.336, 12.335, 10.121], [10.908, 5.639, 0.803], [6.196, 0.674, 10.502], [13.802, 11.106, 12.867], [5.434, 13.044, 2.252], [2.322, 13.24, 14.227], [4.246, 9.431, 9.791], [9.162, 14.814, 2.939], [5.431, 4.892, 8.652], [12.743, 12.084, 4.758], [0.46, 6.712, 1.341], [6.643, 12.244, 8.118], [3.419, 4.074, 1.829], [12.513, 6.697, 7.893], [2.213, 2.147, 9.926], [9.453, 7.212, 4.397], [5.65, 6.812, 12.878], [12.811, 13.997, 9.85], [13.916, 7.851, 4.749], [6.78, 1.262, 14.746], [9.22, 14.774, 6.872], [7.523, 8.177, 7.211], [13.473, 2.818, 1.885], [0.944, 10.758, 2.418], [14.114, 0.666, 11.985], [12.309, 2.61, 7.615], [13.149, 13.638, 0.837], [9.353, 1.191, 10.858], [4.049, 13.454, 10.312], [1.278, 2.411, 14.106], [2.423, 9.398, 13.347], [8.895, 4.463, 7.769], [10.545, 10.185, 7.713], [11.021, 2.201, 14.509], [4.985, 6.268, 4.898], [1.936, 6.156, 11.074], [4.685, 3.536, 12.732], [1.712, 7.364, 7.275], [14.773, 0.107, 6.579], [12.067, 9.683, 1.579], [4.321, 8.353, 1.607], [8.561, 4.772, 12.075], [9.057, 12.679, 14.847], [13.693, 7.571, 13.092], [8.306, 9.012, 1.066], [9.928, 8.872, 12.96], [4.099, 9.956, 5.464]]}}, "run_times": ["melt and quench on a learned NEP in LAMMPS, and an anneal on PET-MAD-S 1.6, 6 runs (100 atoms): 782 to 1,373 s each on 4 vCPUs (AMD EPYC, Intel Xeon).", "r²SCAN+rVV10 relaxation in VASP, 6 runs (100 atoms): 606 to 1,605 s each on 16 vCPUs (AMD EPYC, Intel Xeon).", "r²SCAN response to a field in VASP, with no result: 95 s on 16 vCPUs (AMD EPYC).", "r²SCAN+rVV10 elastic constants in VASP, 6 runs (100 atoms): 900 to 1,460 s each on 16 vCPUs (AMD EPYC).", "HSE06 levels in VASP, 4 runs (100 atoms): 142 to 228 s each on 16 vCPUs (AMD EPYC).", "r²SCAN optical spectrum in VASP, 4 runs (100 atoms): 559 to 909 s each on 16 vCPUs (AMD EPYC).", "r²SCAN response to a field in VASP, 3 runs (100 atoms): 1,822 to 5,037 s each on 16 vCPUs (AMD EPYC, Intel Xeon).", "r²SCAN+rVV10 force constants in VASP, 3 runs (100 atoms): 587 to 837 s each on 16 vCPUs (AMD EPYC, Intel Xeon)."]}